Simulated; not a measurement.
{"formula": "Lu4C7", "space_group": "P2_1/c", "property": "Bader charges", "method": {"name": "r²SCAN, with Bader's analysis of the density", "program": "our DFT code", "known_error": "In our tests on over 100 crystals, our DFT code's and VASP's mean charges of an element differed by 0.01 e in the median, and by about 0.3 e at most, in perchlorates, where our DFT code's match a calculation with all the electrons."}, "notes": ["Sites are numbered by element in the order of the structure's list, and are given only where an element's atoms differ by 0.05 e or more.", "A Bader charge is not an oxidation state: in a salt it's usually smaller, and in an alloy it also counts how the atoms share the space.", "Our own script averages the atoms' charges, and gives any maximum of the density on a bond between two like atoms of a non-metal or metalloid to those atoms.", "Electrons between the atoms, as in an electride, count as an atom's unless the density has a maximum there."], "structure": {"cell": {"a": 3.59, "b": 13.467, "c": 6.269, "beta": 105.35}, "sites": [["Lu", "4e", 0.0589, 0.1596, 0.1603], ["Lu", "4e", 0.366, 0.0544, 0.7398], ["C", "2a", 0, 0, 0], ["C", "4e", 0.2676, 0.6038, 0.0499], ["C", "4e", 0.3766, 0.6978, 0.0446], ["C", "4e", 0.4641, 0.2136, 0.9244]], "relaxed_in": "r²SCAN", "starting_structure": "a calculated one from the Materials Project"}, "values": {"mean_charges_e": {"Lu": 1.91, "C": -1.09}, "charges_of_unlike_sites_e": {"C1": -2.21, "C2": -0.85, "C3": -1.1, "C4": -0.75}, "mean_basin_volumes_Å3": {"Lu": 13.1, "C": 13.4}}, "ground_state": {"method": "r²SCAN", "program": "our DFT code", "energy_above_hull_meV_per_atom": 0, "magnetic_order": "none"}, "run_times": {"this_property": ["Our DFT code, r²SCAN single point with Bader charges (22 atoms, 324 k-points): 40 s on 16 vCPUs (AMD EPYC)."]}}